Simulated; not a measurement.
{"formula": "BiSc3(BO3)4", "space_group": "R32", "property": "dielectric response", "method": {"name": "r²SCAN perturbation theory, at 0 K", "program": "dft", "known_error": "In our tests of r²SCAN on salts of Pb or Bi, without spin–orbit coupling, no electronic permittivity under 10 was compared with a measurement."}, "notes": ["The indices and the reflectance, at normal incidence, hold well below the gap and above the vibrations, and the polarisability is by Clausius and Mossotti's relation. A single permittivity is a mean over directions, and the single index and the reflectance follow from the mean electronic permittivity. The principal indices are listed lowest first, and the birefringence is their spread.", "Tensors have x along a and y in the plane of a and b, and a Born tensor is that of the atom at its site's listed position, with a row for each direction of the field. An element's sites are numbered in the structure's order.", "The listed frequencies are harmonic, at Γ and transverse, with each degenerate set given once, and a negative one is imaginary. Stability away from Γ wasn't calculated.", "The remaining notes are on the crystal's structure and ground state.", "With spin–orbit coupling a gap in r²SCAN is usually too narrow, so it needn't be nearer the real one than the gap without."], "caution": "Some of these results are doubtful; see the notes after them.", "values": {"static_permittivity": null, "electronic_permittivity": 3.83, "ionic_permittivity": null, "refractive_index": 1.96, "principal_refractive_indices": [1.897, 1.987, 1.987], "birefringence": 0.09, "reflectance_below_the_gap": 0.105, "electronic_polarisability_Å3_per_formula_unit": 25.5, "static_permittivity_tensor": null, "electronic_permittivity_tensor": [[3.95, 0, 0], [0, 3.95, 0], [0, 0, 3.6]], "born_charges_e": [{"site": "Bi", "mean": 4.53, "tensor": [[4.41, 0, 0], [0, 4.41, 0], [0, 0, 4.77]]}, {"site": "Sc", "mean": 4.0, "tensor": [[3.76, 0, 0], [0, 3.97, 0.32], [0, 0.18, 4.28]]}, {"site": "B1", "mean": 2.51, "tensor": [[3.37, 0, 0], [0, 3.37, 0], [0, 0, 0.79]]}, {"site": "B2", "mean": 2.37, "tensor": [[2.78, 0, 0], [0, 3.59, 0.23], [0, -0.21, 0.74]]}, {"site": "O1", "mean": -2.12, "tensor": [[-2.91, 0, 0], [0, -1.79, -0.3], [0, -0.37, -1.66]]}, {"site": "O2", "mean": -2.14, "tensor": [[-3.13, 0, 0], [0, -1.6, -0.53], [0, -0.49, -1.68]]}, {"site": "O3", "mean": -2.23, "tensor": [[-2.93, 0.07, -0.26], [0.12, -1.99, -0.84], [0, -0.88, -1.77]]}], "infrared_active_frequencies_cm-1": [-63, 65, 82, 143, 167, 173, 194, 194, 210, 244, 253, 271, 291, 319, 337, 377, 379, 386, 426, 574, 623, 628, 657, 692, 725, 737, 966, 1232, 1239, 1248, 1269], "permittivity_that_each_adds": null, "other_optical_frequencies_cm-1": [171, 302, 456, 609, 963, 984, 1270], "highest_polar_longitudinal_frequency_cm-1": 1401}, "structure": {"cell": {"a": 9.813, "c": 7.91}, "sites": [["Bi", "3a", 0, 0, 0], ["Sc", "9d", 0.5478, 0, 0], ["B", "3b", 0, 0, 0.5], ["B", "9e", 0.4525, 0, 0.5], ["O", "9e", 0.5921, 0, 0.5], ["O", "9e", 0.8597, 0, 0.5], ["O", "18f", 0.019, 0.2108, 0.179]], "relaxed_in": "r²SCAN", "starting_structure": "a calculated one from the Alexandria database"}, "ground_state": {"method": "r²SCAN", "program": "dft", "energy_above_hull_meV_per_atom": 0, "magnetic_order": "none"}, "notes_on_the_results": {"notes": ["The static permittivity is too unsure to count as a result. A vibration at Γ is imaginary, at 63i cm⁻¹, so in r²SCAN the crystal would distort, unless zero-point motion or heat holds it. The ions' response holds only at a minimum. Moving the atoms along the vibration at 63i cm⁻¹ would lower the space group to R3. From the electrons and the real vibrations alone, the static permittivity would be 14.0 in the plane of a and b and 18.9 along c, with a mean of 15.6. That leaves out a polar vibration that came out imaginary or at zero, so a real crystal's value may be far higher for a field along that vibration's dipole.", "The lowest optical vibration's kinetic energy is 90% O, and the highest one's 73% B and 26% O.", "By site, the lowest vibration's kinetic energy is 81% O3.", "The remaining notes are on the crystal's structure and ground state.", "Without spin–orbit coupling, a wide gap in r²SCAN of an oxide of Bi is typically within about 10% of the measured edge of absorption."]}, "run_times": {"this_property": ["r²SCAN DFPT Γ-point phonons, permittivity and Born charges with their ground state (20 atoms, 54 k-points, further k-points of its own for the field's response): 38 s on 16 vCPUs (AMD EPYC)."]}}